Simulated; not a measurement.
{"formula": "SrTi2F11", "space_group": "P-1", "property": "electric field gradients and quadrupole couplings", "method": {"name": "r²SCAN", "program": "dft", "known_error": "In our tests on 74 crystals, none a known magnet or with a U, 83 quadrupole couplings lay typically 10% from the measured ones, but small ones can be far off, and in four salts with nearly degenerate d orbitals Fe's Mössbauer splittings were mostly 1.6 to 3 times too large."}, "notes": ["The gradients are for atoms at rest. Vzz is the tensor's principal value of largest size. A coupling is the size of eQVzz/h, for the isotope's tabulated quadrupole moment Q (Stone, IAEA, INDC(NDS)-0833, 2021). A site's number counts its element's sites in the structure's order.", "The gradients are those of the magnetic state, whose order, uneven filling of the orbitals or slight distortion can give a site a gradient or an asymmetry that the structure's symmetry forbids. Where it makes a site's atoms differ, the largest is given. An NQR line leaves out the hyperfine field of that order, which would split it.", "The remaining notes are on the crystal's structure and ground state.", "Where the moments lie on non-metals, the gap in r²SCAN can be far narrower than a hybrid functional's.", "r²SCAN can choose the wrong magnetic order, or give one to a crystal that really has none."], "caution": "Some of these results are doubtful; see the notes after them.", "values": {"sites": {"Sr": {"Vzz_1e21_V_per_m2": 2.92, "asymmetry": 0.85, "isotope": "87Sr", "quadrupole_coupling_size_MHz": 21.5, "highest_NQR_line_MHz": 3.37}, "Ti1": {"Vzz_1e21_V_per_m2": 4.32, "asymmetry": 0.9, "Vzz_axis": "towards a neighbouring F", "isotope": "49Ti", "quadrupole_coupling_size_MHz": 25.8, "highest_NQR_line_MHz": 5.05}, "Ti2": {"Vzz_1e21_V_per_m2": 7.52, "asymmetry": 0.22, "Vzz_axis": "towards a neighbouring F", "isotope": "49Ti", "quadrupole_coupling_size_MHz": 44.9, "highest_NQR_line_MHz": 9.58}, "F1": {"Vzz_1e21_V_per_m2": 9.95, "asymmetry": 0.3}, "F2": {"Vzz_1e21_V_per_m2": 10.7, "asymmetry": 0.23}, "F3": {"Vzz_1e21_V_per_m2": 4.87, "asymmetry": 0.59}, "F4": {"Vzz_1e21_V_per_m2": 5.15, "asymmetry": 0.12}, "F5": {"Vzz_1e21_V_per_m2": 5.02, "asymmetry": 0.39}, "F6": {"Vzz_1e21_V_per_m2": 6.21, "asymmetry": 0.11}, "F7": {"Vzz_1e21_V_per_m2": 20.3, "asymmetry": 0.52}, "F8": {"Vzz_1e21_V_per_m2": 4.89, "asymmetry": 0.36}, "F9": {"Vzz_1e21_V_per_m2": 5.96, "asymmetry": 0.56}, "F10": {"Vzz_1e21_V_per_m2": 5.5, "asymmetry": 0.8}, "F11": {"Vzz_1e21_V_per_m2": 22.5, "asymmetry": 0.47}, "F12": {"Vzz_1e21_V_per_m2": 6.84, "asymmetry": 0.36}}}, "structure": {"cell": {"a": 7.913, "b": 8.094, "c": 8.189, "alpha": 99.92, "beta": 114.27, "gamma": 112.61}, "sites": [["Sr", "2i", 0.4874, 0.2256, 0.7593], ["Ti", "2i", 0.0175, 0.8473, 0.1635], ["Ti", "2i", 0.3127, 0.6198, 0.6314], ["F", "1a", 0, 0, 0], ["F", "1g", 0, 0.5, 0.5], ["F", "2i", 0.0276, 0.3493, 0.7608], ["F", "2i", 0.1601, 0.092, 0.7807], ["F", "2i", 0.1831, 0.7955, 0.0791], ["F", "2i", 0.2551, 0.0255, 0.3978], ["F", "2i", 0.263, 0.3849, 0.0766], ["F", "2i", 0.2776, 0.3756, 0.5955], ["F", "2i", 0.3241, 0.6247, 0.4122], ["F", "2i", 0.3558, 0.8692, 0.6839], ["F", "2i", 0.3821, 0.2926, 0.2744], ["F", "2i", 0.3927, 0.67, 0.8881]], "relaxed_in": "r²SCAN", "starting_structure": "a calculated one from the Alexandria database"}, "ground_state": {"method": "r²SCAN", "program": "dft", "energy_above_hull_meV_per_atom": 49, "magnetic_order": "antiferromagnetic", "kind_of_order_is_decided_in_this_method": false}, "notes_on_the_results": {"notes": ["Where the asymmetry is near 1, Vzz's sign and axis say little.", "The remaining notes are on the crystal's structure and ground state.", "The crystal's relaxation began in space group I4/mcm with 28 atoms in the primitive cell, and didn't keep that symmetry.", "Against the structure on which the magnetic orders were first compared, the lowest one's relaxation strains the crystal by up to 4.5% and shifts atoms by up to 0.99 Å.", "Relaxed from the crystal's structure, a start with parallel spins ends as low or lower, so the magnetic order is in doubt."]}, "run_times": {"this_property": ["r²SCAN single point with electric field gradients (112 atoms, 64 k-points, spin-polarised): 11 min on 32 vCPUs (AMD EPYC)."]}}